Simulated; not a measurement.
{"formula": "Ba2InGaO5", "space_group": "Imma", "property": "surface energy and band edges", "of": {"face": "(1 3 0)", "terminations": ["O, with Ga at 1.22 Å beneath it as cut", "O, with Ba at 0.29 Å, O at 0.60 Å, InO at 0.84 Å and Ba at 1.40 Å beneath it as cut"]}, "method": {"name": "r²SCAN on a slab", "program": "dft"}, "notes": ["The cut isn't flat, but goes round some atoms.", "The cut breaks 20.7 Ba–O (2.63 to 3.02 Å), 6.9 In–O (2.14 to 2.31 Å) and 1.4 Ga–O (1.87 Å) bonds per nm², for the two new faces together.", "The slab's two sides differ, so its energy and stress are their means, and any pair of numbers is in the order of the terminations.", "The slab is bare and stoichiometric. A learned potential (PET-OMat) chose its cut.", "The remaining notes are on the crystal's structure and ground state.", "The gap of an oxide of Zn, Cd, In or tetravalent Sn in r²SCAN is often half the real one."], "caution": "Some of these results are doubtful; see the notes after them.", "structure": {"cell": {"a": 5.939, "b": 15.535, "c": 6.136}, "sites": [["Ba", "8h", 0, 0.1191, 0.5057], ["In", "4a", 0, 0, 0], ["Ga", "4e", 0, 0.25, 0.0651], ["O", "4c", 0.25, 0.25, 0.25], ["O", "8g", 0.25, 0.0113, 0.25], ["O", "8h", 0, 0.1459, 0.9296]], "relaxed_in": "r²SCAN", "starting_structure": "a calculated one from the Materials Project", "slab": {"atoms": 90, "thickness_A": 19.5, "surface_cell": {"a": 6.14, "b": 12.21, "gamma": 104.6}}}, "values": {"mean_surface_energy_J_per_m2": null, "ionisation_energy_eV": null, "electron_affinity_eV": null}, "ground_state": {"method": "r²SCAN", "program": "dft", "energy_above_hull_meV_per_atom": 0, "magnetic_order": "none"}, "notes_on_the_results": {"notes": ["As cut, the slab has an electric field inside, from a polar cut or from charge that passes between its sides, and it wasn't relaxed. Another termination of this face needn't have one. Such a field tilts a slab's levels, and makes its energy depend on its thickness. So its figures are unreliable, and none is given as a value.", "The remaining notes are on the crystal's structure and ground state.", "The crystal's relaxation began in space group Ima2 with 18 atoms in the primitive cell, and ended within 0.03 Å of the higher symmetry of space group Imma."], "on_the_method": {"known_error": "None applies, since it gives no value."}}, "run_times": {"this_property": ["The learned potential PET-OMat, first guess at the structure, which DFT may not use (18 atoms): 9 s on 4 vCPUs (Intel Xeon).", "The learned potential PET-OMat, screening and relaxations of candidate slabs, 4 runs (at most 128 atoms): from 2.1 min (1 face) to 7.7 min (13 faces) on 16 vCPUs (Intel Xeon), summing to 16 min.", "r²SCAN single point, 22 runs: from 16 s (36 atoms, 30 k-points) to 8.9 min (108 atoms, 27 k-points, cell with vacuum) on 16 vCPUs (AMD EPYC), summing to 42 min.", "r²SCAN single point, 3 runs (18 atoms): from 24 s (4×4×4 k-mesh) to 52 s (56 k-points) on 4 vCPUs, summing to 1.8 min.", "r²SCAN single point (180 atoms, 27 k-points, cell with vacuum): 11 min on 32 vCPUs (AMD EPYC).", "r²SCAN relaxation in a fixed cell, 7 runs (cell with vacuum): from 61 s (72 atoms, 4 k-points, 6 steps) to 18 min (180 atoms, 12 k-points, 8 steps) on 16 vCPUs (AMD EPYC), summing to 33 min.", "r²SCAN single point with band energies, 2 runs (108 atoms, 6 k-points, bands at 17 k-points, cell with vacuum): 4.0 min each on 16 vCPUs (AMD EPYC).", "r²SCAN single point with band energies (18 atoms, 32 k-points, bands at 1 k-point): 15 s on 4 vCPUs (AMD EPYC).", "HSE06 single point (18 atoms, 32 k-points): 16 s on 16 vCPUs (Intel Xeon 6975P-C).", "HSE06 single point (72 atoms, 4 k-points, cell with vacuum): 41 min on 32 vCPUs (AMD EPYC).", "HSE06 single point (72 atoms, 2 k-points, cell with vacuum): 23 min on 16 vCPUs (AMD EPYC).", "HSE06 single point (108 atoms, 4 k-points, cell with vacuum): 11 min on 16 vCPUs (AMD EPYC).", "Together these used 64 vCPU-hours.", "These runs were for 7 cuts of its faces together."]}}